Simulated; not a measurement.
{"formula": "Y2IrPd", "space_group": "P4/mmm", "property": "Bader charges", "method": {"name": "r²SCAN, with Bader's analysis of the density", "program": "our DFT code", "known_error": "In our tests on over 100 crystals, our DFT code's and VASP's mean charges of an element differed by 0.01 e in the median, and by about 0.3 e at most, in perchlorates, where our DFT code's match a calculation with all the electrons."}, "notes": ["A Bader charge is not an oxidation state: in a salt it's usually smaller, and in an alloy it also counts how the atoms share the space.", "Our own script averages the atoms' charges, and gives any maximum of the density on a bond between two like atoms of a non-metal or metalloid to those atoms.", "Electrons between the atoms, as in an electride, count as an atom's unless the density has a maximum there.", "The values leave out spin–orbit coupling."], "structure": {"cell": {"a": 3.433, "c": 7.027}, "sites": [["Y", "2g", 0, 0, 0.2406], ["Ir", "1c", 0.5, 0.5, 0], ["Pd", "1d", 0.5, 0.5, 0.5]], "relaxed_in": "r²SCAN", "starting_structure": "a calculated one from the Alexandria database"}, "values": {"mean_charges_e": {"Y": 1.68, "Ir": -1.9, "Pd": -1.45}, "mean_basin_volumes_Å3": {"Y": 14.6, "Ir": 27.5, "Pd": 26.2}}, "ground_state": {"method": "r²SCAN", "program": "our DFT code", "energy_above_hull_meV_per_atom": 29, "magnetic_order": "none"}, "notes_on_the_results": {"notes": ["The remaining notes are on the crystal's structure and ground state.", "The crystal lies 29 meV per atom above another structure of this formula, one from the Materials Project in space group Fm-3m."]}, "run_times": {"this_property": ["Our DFT code, r²SCAN single point with Bader charges (4 atoms, 2,560 k-points): 17 s on 4 vCPUs (AMD EPYC)."]}}